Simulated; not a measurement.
{"material": "amorphous B₂Hf₂O₇ on GaN", "family": "amorphous insulators on GaN and silicon carbide", "design": {"channel": "GaN", "host": "Hf", "guest": "B", "share": 0.5, "nitrogen": 0}, "what": "one periodic stack of amorphous B₂Hf₂O₇ and GaN(0001), with two interfaces", "formula": "Ga120Hf22B22H18N120O86", "method": "Quenched from the melt with the learned potential PET-MAD, and partly relaxed in r²SCAN with the channel's inner planes held. The barriers use this stack's line-up, HSE06 edges for the channel, and dielectric-dependent PBE0 edges for the vibrating glass. The channel is two mirrored halves, whose backs are capped with hydrogen and face each other across a gap.", "check_against_measurements": {"summary": "Barriers for holes were compared with 18 photoemission values from three groups, mostly of simple oxides on GaN. A change of insulator within one group's values was 0.63 eV off, against 1.03 eV for predicting no change, but among the metal oxides alone it was hardly better than predicting no change. Barriers for electrons failed the same check (1.6 eV off, no better than no change), and oxynitrides, the interface's own dipole and the other properties are unchecked.", "properties": {"barrier for holes": {"bar": "missed, with an error in a change of 0.63 eV, where 0.5 was allowed and predicting no change gives 1.03", "least_change_taken_as_resolved": "0.65 eV"}}, "failed": {"barrier for electrons": "an error in a change of 1.63 eV, against a bar of 0.50 and 1.60 for predicting no change"}}, "known_limit": "Against 12 measured cases on GaN and SiC, ten of this method's conduction edges were within about 0.8 eV, as often high as low. MgO's was about 3 eV too low, and that of an oxide of Al and Ti 1.5 eV too high. So a change in the barrier for electrons between insulators was no better than predicting none.", "caveats": ["By our own rule, a cell is partly crystallised if its cations' strongest Bragg peak is over half a perfect crystal's. Glassy ones have 0.15 to 0.4 of it, and some lie between.", "The hybrid's gaps of these glasses can miss those of real films by about 2 eV either way. Silica's is 9.9 eV against a measured 8.9 (Afanas'ev and Stesmans, 2000), and MgO's barriers on GaN are 2.3 eV for holes and 0.1 for electrons, against a measured 1.2 and 2.8 (Supardan and colleagues, 2019)."], "against_photoemission": "This very pair wasn't compared. In the check's HfO₂ on GaN, the barrier for holes is 0.31 eV above the median of 2 series of measurements (whose values span 1.3 eV). This design may miss by another amount.", "quench_ps": 13.8, "partly_crystallised": false, "strongest_bragg_peak_of_the_cations": 0.212, "barriers_ev": {"electrons": 3.364, "holes": 0.805}, "r2scan_gap_at_one_k_point_ev": 2.013, "largest_force_left_ev_angstrom": 0.053, "structure_from_learned_potential": {"lattice_angstrom": [[9.567, 5.524, 0.0], [-9.567, 5.524, 0.0], [0.0, 0.0, 46.709]], "sites_fractional": [["Ga", 0.9944, 0.4959, 0.6002], ["Ga", 0.1688, 0.8328, 0.6021], ["Ga", 0.0059, 0.006, 0.5989], ["Ga", 0.1631, 0.3402, 0.6009], ["Ga", 0.3359, 0.6702, 0.5999], ["Ga", 0.33, 0.1711, 0.5988], ["Ga", 0.5001, 0.5001, 0.599], ["Ga", 0.6719, 0.832, 0.5984], ["Ga", 0.4985, 0.0059, 0.5971], ["Ga", 0.6637, 0.3379, 0.6027], ["Ga", 0.8351, 0.6659, 0.602], ["Ga", 0.825, 0.1617, 0.6], ["N", 0.1647, 0.6635, 0.5877], ["N", 0.3298, 0.003, 0.5863], ["N", 0.1657, 0.1752, 0.5861], ["N", 0.3329, 0.5026, 0.5867], ["N", 0.5043, 0.8378, 0.5865], ["N", 0.4983, 0.333, 0.5865], ["N", 0.6694, 0.6643, 0.5859], ["N", 0.8367, 0.0014, 0.5865], ["N", 0.6664, 0.1736, 0.5866], ["N", 0.8316, 0.4987, 0.5868], ["N", 0.0031, 0.8361, 0.5881], ["N", 0.9918, 0.3282, 0.5868], ["Ga", 0.1661, 0.6662, 0.5454], ["Ga", 0.332, 0.0001, 0.5447], ["Ga", 0.1666, 0.1683, 0.5446], ["Ga", 0.3331, 0.5001, 0.545], ["Ga", 0.5005, 0.8334, 0.5446], ["Ga", 0.5006, 0.3332, 0.5449], ["Ga", 0.6676, 0.6658, 0.5446], ["Ga", 0.8341, 0.0006, 0.5446], ["Ga", 0.6676, 0.1691, 0.5449], ["Ga", 0.8327, 0.4994, 0.5454], ["Ga", 0.0003, 0.8329, 0.5457], ["Ga", 0.9989, 0.3326, 0.5451], ["N", 0.0, 0.5, 0.5314], ["N", 0.1667, 0.8333, 0.5314], ["N", 0.0, 0.0, 0.5314], ["N", 0.1667, 0.3333, 0.5314], ["N", 0.3333, 0.6667, 0.5314], ["N", 0.3333, 0.1667, 0.5314], ["N", 0.5, 0.5, 0.5314], ["N", 0.6667, 0.8333, 0.5314], ["N", 0.5, 0.0, 0.5314], ["N", 0.6667, 0.3333, 0.5314], ["N", 0.8333, 0.6667, 0.5314], ["N", 0.8333, 0.1667, 0.5314], ["Ga", 0.0, 0.5, 0.4895], ["Ga", 0.1667, 0.8333, 0.4895], ["Ga", 0.0, 0.0, 0.4895], ["Ga", 0.1667, 0.3333, 0.4895], ["Ga", 0.3333, 0.6667, 0.4895], ["Ga", 0.3333, 0.1667, 0.4895], ["Ga", 0.5, 0.5, 0.4895], ["Ga", 0.6667, 0.8333, 0.4895], ["Ga", 0.5, 0.0, 0.4895], ["Ga", 0.6667, 0.3333, 0.4895], ["Ga", 0.8333, 0.6667, 0.4895], ["Ga", 0.8333, 0.1667, 0.4895], ["N", 0.1667, 0.6667, 0.4758], ["N", 0.3333, 1.0, 0.4758], ["N", 0.1667, 0.1667, 0.4758], ["N", 0.3333, 0.5, 0.4758], ["N", 0.5, 0.8333, 0.4758], ["N", 0.5, 0.3333, 0.4758], ["N", 0.6667, 0.6667, 0.4758], ["N", 0.8333, 1.0, 0.4758], ["N", 0.6667, 0.1667, 0.4758], ["N", 0.8333, 0.5, 0.4758], ["N", 0.0, 0.8333, 0.4758], ["N", 1.0, 0.3333, 0.4758], ["Ga", 0.1667, 0.6667, 0.4339], ["Ga", 0.3333, 1.0, 0.4339], ["Ga", 0.1667, 0.1667, 0.4339], ["Ga", 0.3333, 0.5, 0.4339], ["Ga", 0.5, 0.8333, 0.4339], ["Ga", 0.5, 0.3333, 0.4339], ["Ga", 0.6667, 0.6667, 0.4339], ["Ga", 0.8333, 1.0, 0.4339], ["Ga", 0.6667, 0.1667, 0.4339], ["Ga", 0.8333, 0.5, 0.4339], ["Ga", 0.0, 0.8333, 0.4339], ["Ga", 1.0, 0.3333, 0.4339], ["N", 0.0, 0.5, 0.4202], ["N", 0.1667, 0.8333, 0.4202], ["N", 0.0, 0.0, 0.4202], ["N", 0.1667, 0.3333, 0.4202], ["N", 0.3333, 0.6667, 0.4202], ["N", 0.3333, 0.1667, 0.4202], ["N", 0.5, 0.5, 0.4202], ["N", 0.6667, 0.8333, 0.4202], ["N", 0.5, 0.0, 0.4202], ["N", 0.6667, 0.3333, 0.4202], ["N", 0.8333, 0.6667, 0.4202], ["N", 0.8333, 0.1667, 0.4202], ["Ga", 0.0, 0.5, 0.3783], ["Ga", 0.1667, 0.8333, 0.3783], ["Ga", 0.0, 0.0, 0.3783], ["Ga", 0.1667, 0.3333, 0.3783], ["Ga", 0.3333, 0.6667, 0.3783], ["Ga", 0.3333, 0.1667, 0.3783], ["Ga", 0.5, 0.5, 0.3783], ["Ga", 0.6667, 0.8333, 0.3783], ["Ga", 0.5, 0.0, 0.3783], ["Ga", 0.6667, 0.3333, 0.3783], ["Ga", 0.8333, 0.6667, 0.3783], ["Ga", 0.8333, 0.1667, 0.3783], ["N", 0.1667, 0.6667, 0.3646], ["N", 0.3333, 1.0, 0.3646], ["N", 0.1667, 0.1667, 0.3646], ["N", 0.3333, 0.5, 0.3646], ["N", 0.5, 0.8333, 0.3646], ["N", 0.5, 0.3333, 0.3646], ["N", 0.6667, 0.6667, 0.3646], ["N", 0.8333, 1.0, 0.3646], ["N", 0.6667, 0.1667, 0.3646], ["N", 0.8333, 0.5, 0.3646], ["N", 0.0, 0.8333, 0.3646], ["N", 1.0, 0.3333, 0.3646], ["H", 0.3333, 1.0, 0.3427], ["H", 0.1667, 0.1667, 0.3427], ["H", 0.3333, 0.5, 0.3427], ["H", 0.5, 0.8333, 0.3427], ["H", 0.6667, 0.6667, 0.3427], ["H", 0.6667, 0.1667, 0.3427], ["H", 0.8333, 0.5, 0.3427], ["H", 0.0, 0.8333, 0.3427], ["H", 1.0, 0.3333, 0.3427], ["Ga", 0.0073, 0.4961, 0.9998], ["Ga", 0.1642, 0.8324, 0.9988], ["Ga", 0.0005, 0.0016, 0.0022], ["Ga", 0.1668, 0.3321, 0.004], ["Ga", 0.3355, 0.6774, 0.002], ["Ga", 0.3344, 0.1658, 0.0005], ["Ga", 0.4973, 0.5022, 0.9989], ["Ga", 0.6626, 0.8274, 0.0001], ["Ga", 0.5068, 0.0051, 0.0023], ["Ga", 0.67, 0.3323, 0.9998], ["Ga", 0.8321, 0.6601, 0.9976], ["Ga", 0.8324, 0.1621, 0.9992], ["N", 0.1647, 0.668, 0.0142], ["N", 0.3334, 0.9985, 0.0131], ["N", 0.1674, 0.165, 0.0159], ["N", 0.3324, 0.5045, 0.0138], ["N", 0.5038, 0.8358, 0.0155], ["N", 0.5004, 0.3359, 0.0124], ["N", 0.6676, 0.6629, 0.0128], ["N", 0.8297, 0.9939, 0.0133], ["N", 0.6736, 0.17, 0.015], ["N", 0.84, 0.4993, 0.0127], ["N", 0.9956, 0.8313, 0.0125], ["N", 0.9977, 0.3271, 0.0145], ["Ga", 0.166, 0.6668, 0.0557], ["Ga", 0.333, 0.9994, 0.0553], ["Ga", 0.167, 0.1661, 0.0569], ["Ga", 0.3341, 0.5013, 0.0559], ["Ga", 0.5009, 0.8337, 0.0565], ["Ga", 0.5003, 0.334, 0.055], ["Ga", 0.6673, 0.6662, 0.055], ["Ga", 0.8323, 0.9993, 0.0555], ["Ga", 0.6682, 0.1676, 0.056], ["Ga", 0.8345, 0.5001, 0.0549], ["Ga", 0.999, 0.8322, 0.055], ["Ga", 0.9987, 0.3324, 0.056], ["N", 0.0, 0.5, 0.0693], ["N", 0.1667, 0.8333, 0.0693], ["N", 0.0, 0.0, 0.0693], ["N", 0.1667, 0.3333, 0.0693], ["N", 0.3333, 0.6667, 0.0693], ["N", 0.3333, 0.1667, 0.0693], ["N", 0.5, 0.5, 0.0693], ["N", 0.6667, 0.8333, 0.0693], ["N", 0.5, 0.0, 0.0693], ["N", 0.6667, 0.3333, 0.0693], ["N", 0.8333, 0.6667, 0.0693], ["N", 0.8333, 0.1667, 0.0693], ["Ga", 0.0, 0.5, 0.1112], ["Ga", 0.1667, 0.8333, 0.1112], ["Ga", 0.0, 0.0, 0.1112], ["Ga", 0.1667, 0.3333, 0.1112], ["Ga", 0.3333, 0.6667, 0.1112], ["Ga", 0.3333, 0.1667, 0.1112], ["Ga", 0.5, 0.5, 0.1112], ["Ga", 0.6667, 0.8333, 0.1112], ["Ga", 0.5, 0.0, 0.1112], ["Ga", 0.6667, 0.3333, 0.1112], ["Ga", 0.8333, 0.6667, 0.1112], ["Ga", 0.8333, 0.1667, 0.1112], ["N", 0.1667, 0.6667, 0.1249], ["N", 0.3333, 1.0, 0.1249], ["N", 0.1667, 0.1667, 0.1249], ["N", 0.3333, 0.5, 0.1249], ["N", 0.5, 0.8333, 0.1249], ["N", 0.5, 0.3333, 0.1249], ["N", 0.6667, 0.6667, 0.1249], ["N", 0.8333, 1.0, 0.1249], ["N", 0.6667, 0.1667, 0.1249], ["N", 0.8333, 0.5, 0.1249], ["N", 0.0, 0.8333, 0.1249], ["N", 1.0, 0.3333, 0.1249], ["Ga", 0.1667, 0.6667, 0.1668], ["Ga", 0.3333, 1.0, 0.1668], ["Ga", 0.1667, 0.1667, 0.1668], ["Ga", 0.3333, 0.5, 0.1668], ["Ga", 0.5, 0.8333, 0.1668], ["Ga", 0.5, 0.3333, 0.1668], ["Ga", 0.6667, 0.6667, 0.1668], ["Ga", 0.8333, 1.0, 0.1668], ["Ga", 0.6667, 0.1667, 0.1668], ["Ga", 0.8333, 0.5, 0.1668], ["Ga", 0.0, 0.8333, 0.1668], ["Ga", 1.0, 0.3333, 0.1668], ["N", 0.0, 0.5, 0.1805], ["N", 0.1667, 0.8333, 0.1805], ["N", 0.0, 0.0, 0.1805], ["N", 0.1667, 0.3333, 0.1805], ["N", 0.3333, 0.6667, 0.1805], ["N", 0.3333, 0.1667, 0.1805], ["N", 0.5, 0.5, 0.1805], ["N", 0.6667, 0.8333, 0.1805], ["N", 0.5, 0.0, 0.1805], ["N", 0.6667, 0.3333, 0.1805], ["N", 0.8333, 0.6667, 0.1805], ["N", 0.8333, 0.1667, 0.1805], ["Ga", 0.0, 0.5, 0.2224], ["Ga", 0.1667, 0.8333, 0.2224], ["Ga", 0.0, 0.0, 0.2224], ["Ga", 0.1667, 0.3333, 0.2224], ["Ga", 0.3333, 0.6667, 0.2224], ["Ga", 0.3333, 0.1667, 0.2224], ["Ga", 0.5, 0.5, 0.2224], ["Ga", 0.6667, 0.8333, 0.2224], ["Ga", 0.5, 0.0, 0.2224], ["Ga", 0.6667, 0.3333, 0.2224], ["Ga", 0.8333, 0.6667, 0.2224], ["Ga", 0.8333, 0.1667, 0.2224], ["N", 0.1667, 0.6667, 0.2361], ["N", 0.3333, 1.0, 0.2361], ["N", 0.1667, 0.1667, 0.2361], ["N", 0.3333, 0.5, 0.2361], ["N", 0.5, 0.8333, 0.2361], ["N", 0.5, 0.3333, 0.2361], ["N", 0.6667, 0.6667, 0.2361], ["N", 0.8333, 1.0, 0.2361], ["N", 0.6667, 0.1667, 0.2361], ["N", 0.8333, 0.5, 0.2361], ["N", 0.0, 0.8333, 0.2361], ["N", 1.0, 0.3333, 0.2361], ["H", 0.3333, 1.0, 0.258], ["H", 0.1667, 0.1667, 0.258], ["H", 0.3333, 0.5, 0.258], ["H", 0.5, 0.8333, 0.258], ["H", 0.6667, 0.6667, 0.258], ["H", 0.6667, 0.1667, 0.258], ["H", 0.8333, 0.5, 0.258], ["H", 0.0, 0.8333, 0.258], ["H", 1.0, 0.3333, 0.258], ["O", 0.7694, 0.0936, 0.6386], ["O", 0.8548, 0.6049, 0.8385], ["O", 0.0031, 0.2997, 0.7074], ["O", 0.6754, 0.6625, 0.9263], ["B", 0.8183, 0.2913, 0.7929], ["O", 0.2995, 0.1843, 0.6382], ["O", 0.485, 0.1645, 0.9142], ["O", 0.6049, 0.0823, 0.7154], ["O", 0.6736, 0.5099, 0.6889], ["O", 0.9292, 0.0794, 0.9178], ["O", 0.7535, 0.165, 0.8061], ["Hf", 0.1065, 0.865, 0.7071], ["Hf", 0.1442, 0.7871, 0.9215], ["O", 0.2782, 0.1492, 0.9624], ["B", 0.6146, 0.1949, 0.6994], ["O", 0.8652, 0.6492, 0.6395], ["B", 0.2159, 0.0465, 0.8758], ["Hf", 0.6227, 0.8965, 0.7159], ["O", 0.7975, 0.9203, 0.7906], ["B", 0.028, 0.489, 0.9355], ["O", 0.8176, 0.0433, 0.6988], ["B", 0.2481, 0.1336, 0.7028], ["O", 0.2393, 0.0049, 0.903], ["O", 0.0841, 0.998, 0.8677], ["B", 0.9302, 0.1005, 0.9461], ["O", 0.2643, 0.8397, 0.6994], ["O", 0.1996, 0.3171, 0.9636], ["O", 0.1345, 0.5012, 0.6795], ["O", 0.5095, 0.8763, 0.792], ["O", 0.7311, 0.498, 0.9122], ["O", 0.8494, 0.3047, 0.7639], ["O", 0.6295, 0.7983, 0.9601], ["O", 0.6998, 0.8099, 0.637], ["O", 0.6322, 0.5973, 0.8069], ["O", 0.8511, 0.1388, 0.9605], ["O", 0.2042, 0.4099, 0.9077], ["O", 0.3722, 0.6964, 0.6394], ["B", 0.57, 0.6649, 0.9436], ["Hf", 0.0424, 0.6254, 0.8239], ["O", 0.1268, 0.8167, 0.9608], ["O", 0.7964, 0.8236, 0.8752], ["Hf", 0.7481, 0.5213, 0.7951], ["O", 0.7532, 0.8287, 0.7413], ["O", 0.4824, 0.7525, 0.749], ["B", 0.7423, 0.5899, 0.9345], ["O", 0.3783, 0.5708, 0.8657], ["O", 0.0836, 0.5485, 0.8577], ["O", 0.6548, 0.3614, 0.6417], ["O", 0.1484, 0.3792, 0.6389], ["Hf", 0.5736, 0.7238, 0.8791], ["Hf", 0.2765, 0.5128, 0.9419], ["O", 0.0723, 0.4741, 0.9631], ["O", 0.344, 0.7098, 0.9627], ["O", 0.4641, 0.4606, 0.7469], ["O", 0.9782, 0.7343, 0.8999], ["Hf", 0.7922, 0.6855, 0.7158], ["Hf", 0.3891, 0.5643, 0.7261], ["B", 0.6347, 0.0273, 0.6482], ["B", 0.3781, 0.0405, 0.9111], ["B", 0.7734, 0.9237, 0.7623], ["B", 0.0208, 0.7941, 0.7706], ["Hf", 0.6813, 0.9656, 0.8163], ["O", 0.4326, 0.7312, 0.6964], ["O", 0.95, 0.6757, 0.7863], ["O", 0.7125, 0.1662, 0.8956], ["B", 0.089, 0.4429, 0.6528], ["O", 0.5466, 0.0147, 0.9647], ["O", 0.6001, 0.5625, 0.8654], ["O", 0.517, 0.0251, 0.637], ["B", 0.5725, 0.4485, 0.7567], ["O", 0.7411, 0.0229, 0.7518], ["O", 0.7128, 0.5575, 0.7503], ["O", 0.9813, 0.7928, 0.7426], ["O", 0.4768, 0.5388, 0.96], ["O", 0.1876, 0.0424, 0.6775], ["B", 0.1916, 0.9407, 0.8079], ["B", 0.1088, 0.4307, 0.7054], ["B", 0.4609, 0.7556, 0.7782], ["O", 0.2387, 0.4503, 0.8216], ["O", 0.3911, 0.6221, 0.7914], ["Hf", 0.519, 0.6711, 0.6615], ["O", 0.1602, 0.5893, 0.7962], ["Hf", 0.8074, 0.6479, 0.8757], ["O", 0.164, 0.835, 0.8264], ["O", 0.9068, 0.4034, 0.9243], ["O", 0.0392, 0.0357, 0.6402], ["O", 0.2753, 0.0824, 0.8121], ["Hf", 0.5034, 0.868, 0.9388], ["O", 0.8496, 0.4132, 0.8076], ["O", 0.2108, 0.0546, 0.7261], ["O", 0.0332, 0.0746, 0.9614], ["O", 0.3159, 0.2686, 0.697], ["O", 0.9406, 0.6412, 0.6983], ["O", 0.332, 0.1338, 0.8611], ["Hf", 0.3609, 0.8461, 0.6648], ["O", 0.6634, 0.309, 0.9621], ["Hf", 0.8431, 0.9422, 0.6674], ["O", 0.1919, 0.4934, 0.7284], ["Hf", 0.8243, 0.209, 0.7275], ["O", 0.366, 0.9082, 0.9159], ["B", 0.1783, 0.182, 0.9606], ["O", 0.2194, 0.8428, 0.6394], ["O", 0.4426, 0.5127, 0.689], ["Hf", 0.1686, 0.4344, 0.866], ["Hf", 0.6948, 0.3001, 0.9225], ["O", 0.3975, 0.3189, 0.8288], ["O", 0.7581, 0.0412, 0.8597], ["O", 0.5907, 0.9301, 0.6698], ["O", 0.9357, 0.865, 0.69], ["B", 0.6915, 0.0472, 0.8848], ["B", 0.3347, 0.1798, 0.8332], ["O", 0.507, 0.1974, 0.6873], ["Hf", 0.4871, 0.361, 0.6711], ["O", 0.5731, 0.7878, 0.8403], ["B", 0.1764, 0.089, 0.651], ["O", 0.81, 0.6102, 0.9593], ["O", 0.4959, 0.5015, 0.6383], ["O", 0.4679, 0.6677, 0.9214], ["O", 0.0483, 0.232, 0.8607], ["O", 0.6813, 0.7674, 0.691], ["O", 0.984, 0.4652, 0.6409], ["O", 0.1328, 0.9114, 0.7806], ["O", 0.7541, 0.3048, 0.6977], ["O", 0.1411, 0.602, 0.9215], ["B", 0.2532, 0.5513, 0.8029], ["O", 0.577, 0.3598, 0.7759], ["Hf", 0.9398, 0.0464, 0.877], ["Hf", 0.4618, 0.5197, 0.8298], ["Hf", 0.8322, 0.5025, 0.6667], ["O", 0.6132, 0.9189, 0.8993]]}, "structure_after_r2scan": {"lattice_angstrom": [[9.567, 5.524, 0.0], [-9.567, 5.524, 0.0], [0.0, 0.0, 46.709]], "sites_fractional": [["Ga", 0.9958, 0.4948, 0.6003], ["Ga", 0.1702, 0.8314, 0.6024], ["Ga", 0.0072, 0.0047, 0.5994], ["Ga", 0.1638, 0.3385, 0.6012], ["Ga", 0.3371, 0.669, 0.6003], ["Ga", 0.3313, 0.1699, 0.5991], ["Ga", 0.5012, 0.4986, 0.5993], ["Ga", 0.6731, 0.8306, 0.5988], ["Ga", 0.4998, 0.005, 0.5974], ["Ga", 0.6656, 0.3371, 0.6029], ["Ga", 0.8364, 0.6646, 0.6025], ["Ga", 0.8266, 0.1608, 0.6003], ["N", 0.1662, 0.6625, 0.5877], ["N", 0.3313, 0.0022, 0.5864], ["N", 0.1669, 0.1741, 0.5863], ["N", 0.3336, 0.5012, 0.5869], ["N", 0.5053, 0.8368, 0.5867], ["N", 0.4995, 0.3317, 0.5866], ["N", 0.6704, 0.663, 0.5861], ["N", 0.8381, 0.0003, 0.5867], ["N", 0.6679, 0.1724, 0.5866], ["N", 0.8331, 0.4981, 0.5868], ["N", 0.0044, 0.8351, 0.5882], ["N", 0.9932, 0.3273, 0.5868], ["Ga", 0.1663, 0.6661, 0.5456], ["Ga", 0.3322, 0.0001, 0.5449], ["Ga", 0.1667, 0.1683, 0.5448], ["Ga", 0.3331, 0.4999, 0.5452], ["Ga", 0.5007, 0.8333, 0.5448], ["Ga", 0.5007, 0.3331, 0.5451], ["Ga", 0.6678, 0.6657, 0.5449], ["Ga", 0.8343, 0.0005, 0.5448], ["Ga", 0.6678, 0.1691, 0.5451], ["Ga", 0.8328, 0.4995, 0.5455], ["Ga", 0.0003, 0.8327, 0.5459], ["Ga", 0.9991, 0.3325, 0.5452], ["N", 0.0, 0.5, 0.5314], ["N", 0.1667, 0.8333, 0.5314], ["N", 0.0, 0.0, 0.5314], ["N", 0.1667, 0.3333, 0.5314], ["N", 0.3333, 0.6667, 0.5314], ["N", 0.3333, 0.1667, 0.5314], ["N", 0.5, 0.5, 0.5314], ["N", 0.6667, 0.8333, 0.5314], ["N", 0.5, 0.0, 0.5314], ["N", 0.6667, 0.3333, 0.5314], ["N", 0.8333, 0.6667, 0.5314], ["N", 0.8333, 0.1667, 0.5314], ["Ga", 0.0, 0.5, 0.4895], ["Ga", 0.1667, 0.8333, 0.4895], ["Ga", 0.0, 0.0, 0.4895], ["Ga", 0.1667, 0.3333, 0.4895], ["Ga", 0.3333, 0.6667, 0.4895], ["Ga", 0.3333, 0.1667, 0.4895], ["Ga", 0.5, 0.5, 0.4895], ["Ga", 0.6667, 0.8333, 0.4895], ["Ga", 0.5, 0.0, 0.4895], ["Ga", 0.6667, 0.3333, 0.4895], ["Ga", 0.8333, 0.6667, 0.4895], ["Ga", 0.8333, 0.1667, 0.4895], ["N", 0.1667, 0.6667, 0.4758], ["N", 0.3333, 1.0, 0.4758], ["N", 0.1667, 0.1667, 0.4758], ["N", 0.3333, 0.5, 0.4758], ["N", 0.5, 0.8333, 0.4758], ["N", 0.5, 0.3333, 0.4758], ["N", 0.6667, 0.6667, 0.4758], ["N", 0.8333, 1.0, 0.4758], ["N", 0.6667, 0.1667, 0.4758], ["N", 0.8333, 0.5, 0.4758], ["N", 0.0, 0.8333, 0.4758], ["N", 1.0, 0.3333, 0.4758], ["Ga", 0.1667, 0.6667, 0.4339], ["Ga", 0.3333, 1.0, 0.4339], ["Ga", 0.1667, 0.1667, 0.4339], ["Ga", 0.3333, 0.5, 0.4339], ["Ga", 0.5, 0.8333, 0.4339], ["Ga", 0.5, 0.3333, 0.4339], ["Ga", 0.6667, 0.6667, 0.4339], ["Ga", 0.8333, 1.0, 0.4339], ["Ga", 0.6667, 0.1667, 0.4339], ["Ga", 0.8333, 0.5, 0.4339], ["Ga", 0.0, 0.8333, 0.4339], ["Ga", 1.0, 0.3333, 0.4339], ["N", 0.0, 0.5, 0.4202], ["N", 0.1667, 0.8333, 0.4202], ["N", 0.0, 0.0, 0.4202], ["N", 0.1667, 0.3333, 0.4202], ["N", 0.3333, 0.6667, 0.4202], ["N", 0.3333, 0.1667, 0.4202], ["N", 0.5, 0.5, 0.4202], ["N", 0.6667, 0.8333, 0.4202], ["N", 0.5, 0.0, 0.4202], ["N", 0.6667, 0.3333, 0.4202], ["N", 0.8333, 0.6667, 0.4202], ["N", 0.8333, 0.1667, 0.4202], ["Ga", 0.0, 0.5, 0.3783], ["Ga", 0.1667, 0.8333, 0.3783], ["Ga", 0.0, 0.0, 0.3783], ["Ga", 0.1667, 0.3333, 0.3783], ["Ga", 0.3333, 0.6667, 0.3783], ["Ga", 0.3333, 0.1667, 0.3783], ["Ga", 0.5, 0.5, 0.3783], ["Ga", 0.6667, 0.8333, 0.3783], ["Ga", 0.5, 0.0, 0.3783], ["Ga", 0.6667, 0.3333, 0.3783], ["Ga", 0.8333, 0.6667, 0.3783], ["Ga", 0.8333, 0.1667, 0.3783], ["N", 0.1667, 0.6667, 0.3646], ["N", 0.3333, 1.0, 0.3646], ["N", 0.1667, 0.1667, 0.3646], ["N", 0.3333, 0.5, 0.3646], ["N", 0.5, 0.8333, 0.3646], ["N", 0.5, 0.3333, 0.3646], ["N", 0.6667, 0.6667, 0.3646], ["N", 0.8333, 1.0, 0.3646], ["N", 0.6667, 0.1667, 0.3646], ["N", 0.8333, 0.5, 0.3646], ["N", 0.0, 0.8333, 0.3646], ["N", 1.0, 0.3333, 0.3646], ["H", 0.3333, 1.0, 0.3427], ["H", 0.1667, 0.1667, 0.3427], ["H", 0.3333, 0.5, 0.3427], ["H", 0.5, 0.8333, 0.3427], ["H", 0.6667, 0.6667, 0.3427], ["H", 0.6667, 0.1667, 0.3427], ["H", 0.8333, 0.5, 0.3427], ["H", 0.0, 0.8333, 0.3427], ["H", 1.0, 0.3333, 0.3427], ["Ga", 0.0056, 0.497, 0.9996], ["Ga", 0.1624, 0.8325, 0.9989], ["Ga", 0.9993, 0.0023, 0.002], ["Ga", 0.1661, 0.333, 0.0039], ["Ga", 0.334, 0.6782, 0.002], ["Ga", 0.3335, 0.1662, 0.0003], ["Ga", 0.4965, 0.5034, 0.9987], ["Ga", 0.6612, 0.8281, 0.9997], ["Ga", 0.5062, 0.006, 0.0021], ["Ga", 0.6692, 0.3331, 0.9996], ["Ga", 0.8304, 0.661, 0.9976], ["Ga", 0.8314, 0.1631, 0.9991], ["N", 0.1632, 0.6684, 0.0143], ["N", 0.3325, 0.9992, 0.013], ["N", 0.1665, 0.1657, 0.0159], ["N", 0.3316, 0.5052, 0.0139], ["N", 0.5029, 0.8366, 0.0154], ["N", 0.4996, 0.3367, 0.0123], ["N", 0.6662, 0.664, 0.013], ["N", 0.8289, 0.9948, 0.0133], ["N", 0.6729, 0.1709, 0.0151], ["N", 0.8389, 0.5004, 0.0127], ["N", 0.9941, 0.8321, 0.0127], ["N", 0.9972, 0.3283, 0.0144], ["Ga", 0.1657, 0.6668, 0.0557], ["Ga", 0.3328, 0.9995, 0.0552], ["Ga", 0.1668, 0.1662, 0.0568], ["Ga", 0.334, 0.5014, 0.0558], ["Ga", 0.5009, 0.8339, 0.0563], ["Ga", 0.5002, 0.3342, 0.0548], ["Ga", 0.6671, 0.6664, 0.0549], ["Ga", 0.8321, 0.9993, 0.0553], ["Ga", 0.6682, 0.1677, 0.0559], ["Ga", 0.8345, 0.5003, 0.0547], ["Ga", 0.9986, 0.8323, 0.055], ["Ga", 0.9985, 0.3325, 0.0559], ["N", 0.0, 0.5, 0.0693], ["N", 0.1667, 0.8333, 0.0693], ["N", 0.0, 0.0, 0.0693], ["N", 0.1667, 0.3333, 0.0693], ["N", 0.3333, 0.6667, 0.0693], ["N", 0.3333, 0.1667, 0.0693], ["N", 0.5, 0.5, 0.0693], ["N", 0.6667, 0.8333, 0.0693], ["N", 0.5, 0.0, 0.0693], ["N", 0.6667, 0.3333, 0.0693], ["N", 0.8333, 0.6667, 0.0693], ["N", 0.8333, 0.1667, 0.0693], ["Ga", 0.0, 0.5, 0.1112], ["Ga", 0.1667, 0.8333, 0.1112], ["Ga", 0.0, 0.0, 0.1112], ["Ga", 0.1667, 0.3333, 0.1112], ["Ga", 0.3333, 0.6667, 0.1112], ["Ga", 0.3333, 0.1667, 0.1112], ["Ga", 0.5, 0.5, 0.1112], ["Ga", 0.6667, 0.8333, 0.1112], ["Ga", 0.5, 0.0, 0.1112], ["Ga", 0.6667, 0.3333, 0.1112], ["Ga", 0.8333, 0.6667, 0.1112], ["Ga", 0.8333, 0.1667, 0.1112], ["N", 0.1667, 0.6667, 0.1249], ["N", 0.3333, 1.0, 0.1249], ["N", 0.1667, 0.1667, 0.1249], ["N", 0.3333, 0.5, 0.1249], ["N", 0.5, 0.8333, 0.1249], ["N", 0.5, 0.3333, 0.1249], ["N", 0.6667, 0.6667, 0.1249], ["N", 0.8333, 1.0, 0.1249], ["N", 0.6667, 0.1667, 0.1249], ["N", 0.8333, 0.5, 0.1249], ["N", 0.0, 0.8333, 0.1249], ["N", 1.0, 0.3333, 0.1249], ["Ga", 0.1667, 0.6667, 0.1668], ["Ga", 0.3333, 1.0, 0.1668], ["Ga", 0.1667, 0.1667, 0.1668], ["Ga", 0.3333, 0.5, 0.1668], ["Ga", 0.5, 0.8333, 0.1668], ["Ga", 0.5, 0.3333, 0.1668], ["Ga", 0.6667, 0.6667, 0.1668], ["Ga", 0.8333, 1.0, 0.1668], ["Ga", 0.6667, 0.1667, 0.1668], ["Ga", 0.8333, 0.5, 0.1668], ["Ga", 0.0, 0.8333, 0.1668], ["Ga", 1.0, 0.3333, 0.1668], ["N", 0.0, 0.5, 0.1805], ["N", 0.1667, 0.8333, 0.1805], ["N", 0.0, 0.0, 0.1805], ["N", 0.1667, 0.3333, 0.1805], ["N", 0.3333, 0.6667, 0.1805], ["N", 0.3333, 0.1667, 0.1805], ["N", 0.5, 0.5, 0.1805], ["N", 0.6667, 0.8333, 0.1805], ["N", 0.5, 0.0, 0.1805], ["N", 0.6667, 0.3333, 0.1805], ["N", 0.8333, 0.6667, 0.1805], ["N", 0.8333, 0.1667, 0.1805], ["Ga", 0.0, 0.5, 0.2224], ["Ga", 0.1667, 0.8333, 0.2224], ["Ga", 0.0, 0.0, 0.2224], ["Ga", 0.1667, 0.3333, 0.2224], ["Ga", 0.3333, 0.6667, 0.2224], ["Ga", 0.3333, 0.1667, 0.2224], ["Ga", 0.5, 0.5, 0.2224], ["Ga", 0.6667, 0.8333, 0.2224], ["Ga", 0.5, 0.0, 0.2224], ["Ga", 0.6667, 0.3333, 0.2224], ["Ga", 0.8333, 0.6667, 0.2224], ["Ga", 0.8333, 0.1667, 0.2224], ["N", 0.1667, 0.6667, 0.2361], ["N", 0.3333, 1.0, 0.2361], ["N", 0.1667, 0.1667, 0.2361], ["N", 0.3333, 0.5, 0.2361], ["N", 0.5, 0.8333, 0.2361], ["N", 0.5, 0.3333, 0.2361], ["N", 0.6667, 0.6667, 0.2361], ["N", 0.8333, 1.0, 0.2361], ["N", 0.6667, 0.1667, 0.2361], ["N", 0.8333, 0.5, 0.2361], ["N", 0.0, 0.8333, 0.2361], ["N", 1.0, 0.3333, 0.2361], ["H", 0.3333, 1.0, 0.258], ["H", 0.1667, 0.1667, 0.258], ["H", 0.3333, 0.5, 0.258], ["H", 0.5, 0.8333, 0.258], ["H", 0.6667, 0.6667, 0.258], ["H", 0.6667, 0.1667, 0.258], ["H", 0.8333, 0.5, 0.258], ["H", 0.0, 0.8333, 0.258], ["H", 1.0, 0.3333, 0.258], ["O", 0.7732, 0.0942, 0.6388], ["O", 0.8531, 0.602, 0.8394], ["O", 0.0128, 0.2887, 0.7104], ["O", 0.6699, 0.6646, 0.926], ["B", 0.8189, 0.2889, 0.7933], ["O", 0.302, 0.1806, 0.6385], ["O", 0.4803, 0.1703, 0.9144], ["O", 0.6103, 0.081, 0.7158], ["O", 0.6771, 0.5066, 0.6892], ["O", 0.9276, 0.0798, 0.9178], ["O", 0.7521, 0.1616, 0.8063], ["Hf", 0.1085, 0.8599, 0.7071], ["Hf", 0.1383, 0.7925, 0.9216], ["O", 0.277, 0.1526, 0.9625], ["B", 0.6228, 0.1937, 0.6993], ["O", 0.868, 0.6473, 0.6399], ["B", 0.2103, 0.0519, 0.876], ["Hf", 0.6254, 0.8953, 0.7159], ["O", 0.7881, 0.9104, 0.7916], ["B", 0.0237, 0.4939, 0.9352], ["O", 0.8215, 0.0396, 0.6993], ["B", 0.2536, 0.1279, 0.7032], ["O", 0.2346, 0.0093, 0.903], ["O", 0.0778, 0.0002, 0.868], ["B", 0.929, 0.1019, 0.9459], ["O", 0.2663, 0.8343, 0.6992], ["O", 0.1967, 0.319, 0.9637], ["O", 0.1222, 0.4865, 0.6804], ["O", 0.5025, 0.8744, 0.7919], ["O", 0.7248, 0.4987, 0.9125], ["O", 0.8538, 0.3021, 0.7645], ["O", 0.6246, 0.7997, 0.9601], ["O", 0.7019, 0.8086, 0.6371], ["O", 0.6306, 0.5944, 0.8069], ["O", 0.8503, 0.1409, 0.9604], ["O", 0.1952, 0.4113, 0.908], ["O", 0.3738, 0.6922, 0.6397], ["B", 0.5647, 0.6664, 0.9437], ["Hf", 0.0422, 0.6291, 0.8243], ["O", 0.1215, 0.8177, 0.9612], ["O", 0.7912, 0.8237, 0.875], ["Hf", 0.7476, 0.519, 0.7956], ["O", 0.7515, 0.8219, 0.7419], ["O", 0.4841, 0.7542, 0.7486], ["B", 0.7356, 0.5911, 0.9344], ["O", 0.3741, 0.5659, 0.8668], ["O", 0.0838, 0.5529, 0.8583], ["O", 0.6584, 0.3595, 0.6418], ["O", 0.1448, 0.3694, 0.6395], ["Hf", 0.5678, 0.722, 0.8793], ["Hf", 0.2712, 0.514, 0.9417], ["O", 0.0662, 0.4761, 0.9628], ["O", 0.3395, 0.7115, 0.963], ["O", 0.4681, 0.4592, 0.7471], ["O", 0.9683, 0.7361, 0.9017], ["Hf", 0.7935, 0.6819, 0.7164], ["Hf", 0.3946, 0.5635, 0.7263], ["B", 0.6385, 0.0269, 0.6483], ["B", 0.3734, 0.0456, 0.9114], ["B", 0.7708, 0.9167, 0.763], ["B", 0.0213, 0.7941, 0.7711], ["Hf", 0.6729, 0.9607, 0.8162], ["O", 0.4357, 0.7286, 0.696], ["O", 0.9478, 0.678, 0.7874], ["O", 0.7074, 0.1642, 0.896], ["B", 0.0851, 0.4339, 0.6531], ["O", 0.5447, 0.0165, 0.9646], ["O", 0.5972, 0.5632, 0.8655], ["O", 0.5204, 0.0236, 0.6371], ["B", 0.5747, 0.4436, 0.7569], ["O", 0.7439, 0.0191, 0.7523], ["O", 0.7156, 0.5516, 0.7505], ["O", 0.984, 0.789, 0.7428], ["O", 0.4735, 0.5406, 0.9602], ["O", 0.1911, 0.0372, 0.6777], ["B", 0.1904, 0.9434, 0.8085], ["B", 0.1111, 0.4217, 0.7065], ["B", 0.4572, 0.7553, 0.7775], ["O", 0.2374, 0.455, 0.8218], ["O", 0.3867, 0.6209, 0.7901], ["Hf", 0.5218, 0.6672, 0.6617], ["O", 0.1593, 0.5944, 0.7963], ["Hf", 0.8023, 0.6481, 0.8757], ["O", 0.164, 0.8388, 0.8274], ["O", 0.9036, 0.4073, 0.9235], ["O", 0.0421, 0.0321, 0.6405], ["O", 0.2732, 0.0851, 0.8125], ["Hf", 0.4968, 0.869, 0.9387], ["O", 0.8495, 0.4108, 0.808], ["O", 0.2168, 0.0486, 0.7264], ["O", 0.0318, 0.0765, 0.9615], ["O", 0.3224, 0.2631, 0.6975], ["O", 0.9429, 0.6386, 0.6984], ["O", 0.3258, 0.1424, 0.8616], ["Hf", 0.3647, 0.8441, 0.6649], ["O", 0.6652, 0.3105, 0.962], ["Hf", 0.8461, 0.939, 0.668], ["O", 0.1985, 0.4937, 0.7284], ["Hf", 0.8297, 0.2048, 0.7284], ["O", 0.3621, 0.9145, 0.9169], ["B", 0.1766, 0.1845, 0.9604], ["O", 0.2228, 0.8403, 0.6394], ["O", 0.4455, 0.5096, 0.6894], ["Hf", 0.1642, 0.4347, 0.8658], ["Hf", 0.6916, 0.3018, 0.9222], ["O", 0.3965, 0.3234, 0.8283], ["O", 0.7473, 0.0369, 0.8595], ["O", 0.5953, 0.9304, 0.67], ["O", 0.9382, 0.8622, 0.6907], ["B", 0.6833, 0.0446, 0.8848], ["B", 0.3313, 0.1848, 0.8333], ["O", 0.5153, 0.1957, 0.6871], ["Hf", 0.491, 0.3578, 0.6716], ["O", 0.5641, 0.7777, 0.8396], ["B", 0.1792, 0.0847, 0.6514], ["O", 0.8004, 0.6104, 0.9596], ["O", 0.4984, 0.4982, 0.6384], ["O", 0.4619, 0.6684, 0.9217], ["O", 0.0405, 0.2322, 0.8609], ["O", 0.6838, 0.7648, 0.6911], ["O", 0.9848, 0.4618, 0.6405], ["O", 0.1318, 0.9122, 0.7812], ["O", 0.7628, 0.3022, 0.6977], ["O", 0.1374, 0.6087, 0.9218], ["B", 0.2509, 0.5539, 0.8025], ["O", 0.5787, 0.3557, 0.7763], ["Hf", 0.9319, 0.046, 0.8768], ["Hf", 0.4609, 0.5249, 0.8295], ["Hf", 0.8368, 0.5001, 0.6671], ["O", 0.6045, 0.9166, 0.8992]]}, "definitions": "The barrier for holes is the channel's valence edge less the insulator's, and that for electrons is the insulator's conduction edge less the channel's. By our own rule, the glass's valence edge passes over one filled level for every 20 anions, which in oxides usually puts it 0.2 to 0.7 eV under the highest, and with nitrogen can put it further. Its conduction edge passes over up to as many empty levels that are spread over fewer than ten atoms.", "run_times": ["r²SCAN and HSE06 on the channel's crystal (4 atoms): 11 s on 16 vCPUs (Intel Xeon).", "melt, quench and vibrations of the glass with PET-MAD, 6 runs (110 atoms): 899 to 1,088 s each on 4 vCPUs (Intel Xeon).", "r²SCAN relaxation of the glass in the DFT code, 6 runs (110 atoms): 247 to 1,365 s each on 16 vCPUs (AMD EPYC, Intel Xeon).", "levels of the glass in the DFT code, once with HSE06 and twice with dielectric-dependent PBE0, 6 runs (110 atoms): 320 to 625 s each on 16 vCPUs (AMD EPYC, Intel Xeon).", "melt and quench of the insulator on the channel with PET-MAD, 10 runs (298 atoms): 925 to 2,507 s each on 16 vCPUs (AMD EPYC, Intel Xeon).", "r²SCAN relaxation of the stack in the DFT code, 10 runs (388 atoms): 523 to 1,309 s each on 16 vCPUs (AMD EPYC, Intel Xeon)."]}